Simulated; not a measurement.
{"formula": "Rb2Pd3PtO6", "space_group": "R-3m", "property": "spin–orbit splittings at the band edges", "method": {"name": "r²SCAN with spin–orbit coupling", "program": "dft", "known_error": "In our tests on 11 semiconductors with no atom heavier than tellurium, r²SCAN's split-off energies were typically 5% under the measured ones (in Carrier and Wei, arXiv:cond-mat/0403409), while its gaps are usually too narrow, and its spin splittings have had only one test against measurement (Sakano et al., arXiv:1205.3005)."}, "notes": ["The bands, and so the gap, were made self-consistent with spin–orbit coupling, with no atom moved.", "The crystal has an inversion, which with time reversal keeps every level twofold, so no band's spins are split.", "Coordinates of k are in the reciprocal axes of the conventional cell.", "The remaining notes are on the crystal's structure and ground state.", "In our tests on compounds of Rh, Ir, Pd, Pt or Au with oxygen or a halogen, the gap in r²SCAN was typically 30 to 50% narrower than HSE06's, which may itself be too wide."], "values": {"r²SCAN_gap_without_the_coupling_eV": 1.27, "r²SCAN_gap_with_the_coupling_eV": 1.2, "valence_top_at": "Γ", "conduction_bottom_at": "near k = (0.01, 0.42, 0.28)", "valence_spin_splitting_meV": 0, "valence_spin_splitting_coefficient_α_eV_Å": 0, "conduction_spin_splitting_meV": 0, "conduction_spin_splitting_coefficient_α_eV_Å": 0}, "structure": {"cell": {"a": 6.204, "c": 19.207}, "sites": [["Rb", "6c", 0, 0, 0.3291], ["Pd", "9d", 0.5, 0, 0.5], ["Pt", "3b", 0, 0, 0.5], ["O", "18h", 0.166, 0.834, 0.2176]], "relaxed_in": "r²SCAN", "starting_structure": "a calculated one, made by putting other elements into a structure from the Materials Project or the Crystallography Open Database and relaxing it with the learned potential PET-OMat"}, "ground_state": {"method": "r²SCAN", "program": "dft", "energy_above_hull_meV_per_atom": 0, "magnetic_order": "none"}, "notes_on_the_results": {"notes": ["Without the coupling, neither edge is a threefold level that lies clear of the other bands, so no split-off energy is given."]}, "run_times": {"this_property": ["r²SCAN+SOC single point with band energies (12 atoms, 50 k-points, with a search for the band edges over many further k-points): 10 s on 16 vCPUs (AMD EPYC)."]}}